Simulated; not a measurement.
{"material": "amorphous Y₀.₆Si₀.₄O₁.₇ on SiGe", "family": "amorphous insulators on silicon, germanium and other cubic channels", "design": {"channel": "SiGe", "host": "Y", "guest": "Si", "share": 0.4, "nitrogen": 0}, "what": "one periodic stack of amorphous Y₀.₆Si₀.₄O₁.₇ and SiGe(001), with two interfaces", "formula": "Y28Ge44O96Si63", "method": "A stack is periodic, with two abrupt interfaces on SiGe(001), and has no native oxide, interlayer, hydrogen or fixed charge. The insulator has just enough extra anions to take the electrons of the faces' cut bonds. The channel is an unstrained, ordered cell of eight atoms, and not a random alloy. The insulator was melted and quenched between the faces by the learned potential PET-MAD, with every mass set to 25 u, under restraints that keep the channel whole, its back bonds free of anions, the anions apart and the film unpolarised. Then r²SCAN relaxed it for up to about eight steps at one k-point, with the channel's inner planes held, and lined up the two sides by the potentials at their atoms. The insulator's edges are medians over 6 cells of the glass alone, which PET-MAD quenched and r²SCAN relaxed. They are from PBE0 with 1/ε∞ of exact exchange, in one snapshot of PET-MAD's zero-point and 300 K vibrations. The channel's edges are HSE06's at r²SCAN's lattice, with the valence edge raised as spin–orbit coupling raises r²SCAN's. The code is our DFT code, but for the channel's lattice and spin–orbit shift and the glass's ε∞, which are VASP's.", "check_against_measurements": {"summary": "This method failed its check, against internal photoemission from one group on 12 channels and photoemission from seven groups on silicon. Between channels, a change in the insulator's conduction edge over the channel's valence edge was 0.68 eV off (root mean square), where 0.5 was allowed and predicting no change gives 0.70. A change of insulator was 0.69 eV off for electrons, against 0.64, and 0.87 for holes, against 0.92. Without silica, both were about twice as far off as predicting no change. Against internal photoemission, the conduction edges of insulators other than silica lay 0.5 eV too low on silicon, on average, and 0.5 eV too high on germanium. Barriers for holes were 0.7 eV too high on average, and Al₂O₃'s and HfO₂'s on silicon 0.9 to 2.3 eV too high. Nine of the alloy channels weren't compared, SiGe among them. The channel's gap, which the barrier for electrons subtracts, is unchecked, as are the density, the permittivity and the bonds.", "properties": {}}, "caveats": ["The potential feels no long-range field, and it sets where the ions near the interface end up, and so the interface's dipole. Melting eight pairs again in r²SCAN moved their mean barriers by up to 0.7 eV, and the standard errors leave that out.", "A stack has a gap if r²SCAN gives it over 0.3 eV at its one k-point. The others are averaged in, and the mean is unsound if they are the majority.", "By our own rule, a cell is partly crystallised if its cations' strongest Bragg peak is over half a perfect crystal's. Glassy ones have 0.15 to 0.4 of it, and some lie between.", "The hybrid's gaps of these glasses can miss those of real films by about 2 eV either way. Silica's is 9.9 eV against a measured 8.9 (Afanas'ev and Stesmans, 2000)."], "this_stack": {"electron_barrier_ev": 2.034, "hole_barrier_ev": 3.992, "r2scan_gap_at_one_k_point_ev": 0.866}, "mean_of_all_stacks": {"electron_barrier_ev": 2.466, "hole_barrier_ev": 3.56, "percent_with_a_gap": 90.0}, "partly_crystallised": false, "strongest_bragg_peak_of_the_cations": 0.203, "mean_atom_of_the_channel_faces": {"bonds_to_insulator_anions": 2.125, "bonds_to_insulator_cations": 0.0, "bonds_along_the_face": 0.0, "share_with_under_four_bonds": 0.0}, "largest_force_left_ev_angstrom": 0.105, "quench_ps": 14.1, "structure_from_learned_potential": {"lattice_angstrom": [[11.106, 0.0, 0.0], [0.0, 11.106, 0.0], [0.0, 0.0, 32.718]], "sites_fractional": [["Si", 0.0322, 0.0836, 0.4475], ["Ge", 0.2619, 0.2463, 0.4268], ["Si", 0.0178, 0.4973, 0.4222], ["Ge", 0.2248, 0.7286, 0.4245], ["Si", 0.5377, 0.0229, 0.4187], ["Ge", 0.737, 0.2378, 0.4163], ["Si", 0.5449, 0.5148, 0.4295], ["Ge", 0.732, 0.7481, 0.4171], ["Si", 0.1302, 0.3676, 0.3816], ["Ge", 0.386, 0.1248, 0.3818], ["Si", 0.1095, 0.885, 0.3863], ["Ge", 0.3854, 0.6155, 0.3881], ["Si", 0.6198, 0.3806, 0.3792], ["Ge", 0.9025, 0.1179, 0.3863], ["Si", 0.6239, 0.8827, 0.3744], ["Ge", 0.8861, 0.6231, 0.3826], ["Si", 0.0055, 0.2489, 0.3398], ["Ge", 0.2462, 0.9964, 0.342], ["Si", 0.0091, 0.7538, 0.3405], ["Ge", 0.2521, 0.5022, 0.3412], ["Si", 0.5027, 0.2513, 0.3385], ["Ge", 0.7604, 0.0076, 0.3391], ["Si", 0.4971, 0.7457, 0.34], ["Ge", 0.7506, 0.5037, 0.3393], ["Si", 0.1223, 0.125, 0.297], ["Ge", 0.3778, 0.375, 0.297], ["Si", 0.1223, 0.625, 0.297], ["Ge", 0.3778, 0.875, 0.297], ["Si", 0.6223, 0.125, 0.297], ["Ge", 0.8778, 0.375, 0.297], ["Si", 0.6223, 0.625, 0.297], ["Ge", 0.8778, 0.875, 0.297], ["Si", 0.0027, 0.0, 0.2546], ["Ge", 0.2472, 0.25, 0.2546], ["Si", 0.0027, 0.5, 0.2546], ["Ge", 0.2472, 0.75, 0.2546], ["Si", 0.5027, 0.0, 0.2546], ["Ge", 0.7472, 0.25, 0.2546], ["Si", 0.5027, 0.5, 0.2546], ["Ge", 0.7472, 0.75, 0.2546], ["Si", 0.1223, 0.375, 0.2122], ["Ge", 0.3778, 0.125, 0.2122], ["Si", 0.1223, 0.875, 0.2122], ["Ge", 0.3778, 0.625, 0.2122], ["Si", 0.6223, 0.375, 0.2122], ["Ge", 0.8778, 0.125, 0.2122], ["Si", 0.6223, 0.875, 0.2122], ["Ge", 0.8778, 0.625, 0.2122], ["Si", 0.0027, 0.25, 0.1697], ["Ge", 0.2472, 0.0, 0.1697], ["Si", 0.0027, 0.75, 0.1697], ["Ge", 0.2472, 0.5, 0.1697], ["Si", 0.5027, 0.25, 0.1697], ["Ge", 0.7472, 0.0, 0.1697], ["Si", 0.5027, 0.75, 0.1697], ["Ge", 0.7472, 0.5, 0.1697], ["Si", 0.1223, 0.125, 0.1273], ["Ge", 0.3778, 0.375, 0.1273], ["Si", 0.1223, 0.625, 0.1273], ["Ge", 0.3778, 0.875, 0.1273], ["Si", 0.6223, 0.125, 0.1273], ["Ge", 0.8778, 0.375, 0.1273], ["Si", 0.6223, 0.625, 0.1273], ["Ge", 0.8778, 0.875, 0.1273], ["Si", 0.0041, 0.0024, 0.0834], ["Ge", 0.2424, 0.2575, 0.084], ["Si", 0.999, 0.5104, 0.0844], ["Ge", 0.2436, 0.754, 0.0845], ["Si", 0.5011, 0.0028, 0.0867], ["Ge", 0.7456, 0.2521, 0.0829], ["Si", 0.5016, 0.5011, 0.0831], ["Ge", 0.7543, 0.7491, 0.0824], ["Si", 0.1194, 0.3933, 0.0417], ["Ge", 0.3796, 0.1318, 0.0458], ["Si", 0.1104, 0.8675, 0.0409], ["Ge", 0.3833, 0.6367, 0.0421], ["Si", 0.6142, 0.3728, 0.0387], ["Ge", 0.8883, 0.1385, 0.0395], ["Si", 0.6247, 0.882, 0.0448], ["Ge", 0.8985, 0.6416, 0.0357], ["Si", 0.9824, 0.2957, 0.9976], ["Ge", 0.2552, 0.9962, 0.0052], ["Si", 0.0285, 0.7038, 0.973], ["Ge", 0.2417, 0.5288, 0.9974], ["Si", 0.5122, 0.2216, 0.9968], ["Ge", 0.7339, 0.0225, 0.0027], ["Si", 0.482, 0.7915, 0.002], ["Ge", 0.7548, 0.5028, 0.0021], ["O", 0.7239, 0.826, 0.4683], ["Y", 0.4827, 0.8658, 0.7837], ["Y", 0.4901, 0.244, 0.6081], ["Y", 0.6127, 0.5988, 0.6896], ["O", 0.341, 0.746, 0.8121], ["O", 0.9752, 0.0216, 0.912], ["O", 0.6892, 0.8587, 0.7816], ["O", 0.7584, 0.6896, 0.7331], ["Si", 0.8288, 0.7765, 0.6993], ["Si", 0.3308, 0.3479, 0.5193], ["O", 0.982, 0.4384, 0.4687], ["O", 0.6738, 0.9938, 0.5141], ["O", 0.328, 0.3264, 0.4689], ["O", 0.0094, 0.494, 0.6983], ["O", 0.0062, 0.8434, 0.9587], ["Si", 0.3208, 0.1221, 0.7496], ["O", 0.5945, 0.2472, 0.6636], ["O", 0.8033, 0.7709, 0.5669], ["O", 0.2812, 0.4743, 0.9484], ["O", 0.3542, 0.3528, 0.6398], ["O", 0.0294, 0.2823, 0.6532], ["O", 0.9859, 0.622, 0.9353], ["O", 0.369, 0.5181, 0.7591], ["O", 0.1175, 0.6517, 0.8034], ["Y", 0.7664, 0.0545, 0.7804], ["O", 0.406, 0.7171, 0.5851], ["Y", 0.3476, 0.6988, 0.9207], ["O", 0.2782, 0.4181, 0.8479], ["O", 0.336, 0.8832, 0.9062], ["Si", 0.7368, 0.7204, 0.784], ["O", 0.0732, 0.047, 0.8356], ["O", 0.322, 0.1369, 0.8845], ["Si", 0.957, 0.3243, 0.7782], ["O", 0.5483, 0.3874, 0.8306], ["Y", 0.1348, 0.8136, 0.679], ["O", 0.261, 0.989, 0.5397], ["Si", 0.6337, 0.0209, 0.8594], ["O", 0.8833, 0.2202, 0.8012], ["O", 0.5033, 0.9404, 0.4593], ["O", 0.4844, 0.6359, 0.8817], ["O", 0.9625, 0.0107, 0.7634], ["O", 0.149, 0.7286, 0.5553], ["O", 0.0441, 0.4971, 0.8666], ["O", 0.9261, 0.678, 0.5094], ["O", 0.1147, 0.1337, 0.5873], ["O", 0.1468, 0.7979, 0.8622], ["Si", 0.9611, 0.3649, 0.6882], ["Y", 0.9708, 0.6825, 0.8621], ["O", 0.0157, 0.8155, 0.6193], ["O", 0.8735, 0.7038, 0.8003], ["O", 0.234, 0.0691, 0.9565], ["Y", 0.9284, 0.1671, 0.8672], ["O", 0.535, 0.7966, 0.5213], ["O", 0.8654, 0.3819, 0.9852], ["O", 0.8483, 0.0331, 0.5597], ["O", 0.4859, 0.7198, 0.7322], ["Si", 0.196, 0.7688, 0.8155], ["O", 0.7566, 0.7335, 0.6577], ["Si", 0.2439, 0.1109, 0.5639], ["O", 0.6578, 0.1886, 0.5648], ["O", 0.9828, 0.2, 0.4743], ["O", 0.1065, 0.275, 0.8753], ["O", 0.823, 0.9216, 0.6961], ["Y", 0.449, 0.0323, 0.9273], ["Y", 0.2071, 0.1786, 0.6505], ["O", 0.2506, 0.7317, 0.4786], ["Y", 0.1751, 0.9865, 0.8924], ["Y", 0.4195, 0.3589, 0.7144], ["Si", 0.9003, 0.9093, 0.9303], ["Si", 0.1321, 0.3941, 0.8472], ["Si", 0.6021, 0.8849, 0.4907], ["O", 0.6289, 0.6337, 0.4306], ["O", 0.5975, 0.8976, 0.8824], ["O", 0.6322, 0.1255, 0.4346], ["Si", 0.6939, 0.2912, 0.6971], ["O", 0.8508, 0.8125, 0.8975], ["O", 0.5635, 0.5773, 0.6258], ["O", 0.7275, 0.5528, 0.9519], ["O", 0.1747, 0.6758, 0.9778], ["O", 0.7826, 0.947, 0.9575], ["O", 0.3411, 0.1181, 0.6025], ["Si", 0.8578, 0.6391, 0.5521], ["O", 0.173, 0.1152, 0.4414], ["O", 0.5516, 0.4543, 0.4736], ["O", 0.4629, 0.3485, 0.5445], ["O", 0.4296, 0.2402, 0.9569], ["O", 0.9982, 0.9646, 0.472], ["O", 0.7402, 0.5524, 0.5489], ["Si", 0.0788, 0.6988, 0.5981], ["Y", 0.9348, 0.2043, 0.592], ["Y", 0.9983, 0.6011, 0.755], ["O", 0.3887, 0.9952, 0.7496], ["O", 0.3161, 0.1869, 0.7044], ["O", 0.2417, 0.7036, 0.7203], ["Y", 0.9458, 0.088, 0.6993], ["O", 0.8164, 0.3534, 0.676], ["O", 0.4061, 0.5551, 0.6863], ["Y", 0.12, 0.5937, 0.5073], ["O", 0.5726, 0.1307, 0.885], ["O", 0.6185, 0.4085, 0.7168], ["O", 0.7397, 0.1824, 0.7268], ["O", 0.5655, 0.0419, 0.8138], ["Y", 0.8775, 0.8798, 0.5112], ["O", 0.1143, 0.6004, 0.4374], ["O", 0.9826, 0.2784, 0.7301], ["O", 0.9729, 0.5999, 0.582], ["O", 0.7746, 0.0439, 0.8478], ["O", 0.0489, 0.2806, 0.9544], ["O", 0.7938, 0.5795, 0.8734], ["O", 0.3941, 0.2299, 0.7733], ["O", 0.1768, 0.6539, 0.6315], ["O", 0.7744, 0.313, 0.4667], ["Y", 0.8329, 0.908, 0.6228], ["Y", 0.6564, 0.382, 0.5227], ["Y", 0.3587, 0.5545, 0.621], ["O", 0.8696, 0.0917, 0.6383], ["Y", 0.7363, 0.4443, 0.8295], ["O", 0.6078, 0.1131, 0.9817], ["Si", 0.3658, 0.6333, 0.7278], ["O", 0.5186, 0.7356, 0.9579], ["O", 0.1168, 0.0133, 0.6774], ["O", 0.2612, 0.2288, 0.5356], ["Y", 0.6002, 0.7243, 0.5844], ["Y", 0.8906, 0.4541, 0.9186], ["O", 0.389, 0.9022, 0.9888], ["O", 0.1569, 0.8808, 0.7852], ["O", 0.9703, 0.7447, 0.7067], ["O", 0.1819, 0.1079, 0.7659], ["Si", 0.0908, 0.0123, 0.7885], ["Si", 0.9102, 0.3177, 0.4876], ["O", 0.6488, 0.9503, 0.5934], ["Y", 0.2401, 0.2746, 0.9302], ["Y", 0.6635, 0.7053, 0.9065], ["Si", 0.6984, 0.0484, 0.5605], ["O", 0.8763, 0.4469, 0.7765], ["O", 0.2557, 0.4691, 0.5303], ["O", 0.0845, 0.3646, 0.7993], ["O", 0.6387, 0.6275, 0.8019], ["Y", 0.3271, 0.8131, 0.5344], ["O", 0.8205, 0.3278, 0.8758], ["Y", 0.4294, 0.5429, 0.8254], ["Y", 0.4482, 0.2217, 0.839], ["O", 0.8829, 0.3273, 0.5356]]}, "structure_after_r2scan": {"lattice_angstrom": [[11.106, 0.0, 0.0], [0.0, 11.106, 0.0], [0.0, 0.0, 32.718]], "sites_fractional": [["Si", 0.0191, 0.0928, 0.4495], ["Ge", 0.2489, 0.2491, 0.4283], ["Si", 0.0079, 0.4974, 0.422], ["Ge", 0.2146, 0.727, 0.4243], ["Si", 0.5314, 0.0221, 0.4181], ["Ge", 0.7273, 0.2388, 0.417], ["Si", 0.5352, 0.5135, 0.4287], ["Ge", 0.7222, 0.7436, 0.4163], ["Si", 0.1234, 0.3681, 0.3819], ["Ge", 0.3769, 0.1262, 0.3834], ["Si", 0.0993, 0.8827, 0.3868], ["Ge", 0.3784, 0.6187, 0.389], ["Si", 0.6129, 0.3788, 0.3791], ["Ge", 0.8968, 0.1255, 0.3884], ["Si", 0.6196, 0.882, 0.374], ["Ge", 0.8785, 0.6233, 0.3824], ["Si", 0.0027, 0.2477, 0.3395], ["Ge", 0.2411, 0.9923, 0.3422], ["Si", 0.0071, 0.751, 0.34], ["Ge", 0.2499, 0.5013, 0.3412], ["Si", 0.4978, 0.2479, 0.3386], ["Ge", 0.7602, 0.007, 0.3399], ["Si", 0.4946, 0.7441, 0.3395], ["Ge", 0.7463, 0.5, 0.339], ["Si", 0.1223, 0.125, 0.297], ["Ge", 0.3778, 0.375, 0.297], ["Si", 0.1223, 0.625, 0.297], ["Ge", 0.3778, 0.875, 0.297], ["Si", 0.6223, 0.125, 0.297], ["Ge", 0.8778, 0.375, 0.297], ["Si", 0.6223, 0.625, 0.297], ["Ge", 0.8778, 0.875, 0.297], ["Si", 0.0027, 0.0, 0.2546], ["Ge", 0.2472, 0.25, 0.2546], ["Si", 0.0027, 0.5, 0.2546], ["Ge", 0.2472, 0.75, 0.2546], ["Si", 0.5027, 0.0, 0.2546], ["Ge", 0.7472, 0.25, 0.2546], ["Si", 0.5027, 0.5, 0.2546], ["Ge", 0.7472, 0.75, 0.2546], ["Si", 0.1223, 0.375, 0.2122], ["Ge", 0.3778, 0.125, 0.2122], ["Si", 0.1223, 0.875, 0.2122], ["Ge", 0.3778, 0.625, 0.2122], ["Si", 0.6223, 0.375, 0.2122], ["Ge", 0.8778, 0.125, 0.2122], ["Si", 0.6223, 0.875, 0.2122], ["Ge", 0.8778, 0.625, 0.2122], ["Si", 0.0027, 0.25, 0.1697], ["Ge", 0.2472, 0.0, 0.1697], ["Si", 0.0027, 0.75, 0.1697], ["Ge", 0.2472, 0.5, 0.1697], ["Si", 0.5027, 0.25, 0.1697], ["Ge", 0.7472, 0.0, 0.1697], ["Si", 0.5027, 0.75, 0.1697], ["Ge", 0.7472, 0.5, 0.1697], ["Si", 0.1223, 0.125, 0.1273], ["Ge", 0.3778, 0.375, 0.1273], ["Si", 0.1223, 0.625, 0.1273], ["Ge", 0.3778, 0.875, 0.1273], ["Si", 0.6223, 0.125, 0.1273], ["Ge", 0.8778, 0.375, 0.1273], ["Si", 0.6223, 0.625, 0.1273], ["Ge", 0.8778, 0.875, 0.1273], ["Si", 0.0041, 0.0013, 0.0839], ["Ge", 0.2435, 0.2553, 0.085], ["Si", 0.9978, 0.5104, 0.0847], ["Ge", 0.2413, 0.7549, 0.085], ["Si", 0.4997, 0.0015, 0.0872], ["Ge", 0.7434, 0.2511, 0.0829], ["Si", 0.5003, 0.499, 0.0831], ["Ge", 0.7543, 0.7483, 0.0826], ["Si", 0.1154, 0.3859, 0.0438], ["Ge", 0.3731, 0.1241, 0.0458], ["Si", 0.1004, 0.8593, 0.0415], ["Ge", 0.3758, 0.6308, 0.0425], ["Si", 0.6075, 0.3658, 0.038], ["Ge", 0.882, 0.1311, 0.0397], ["Si", 0.619, 0.8753, 0.0455], ["Ge", 0.8937, 0.6372, 0.0349], ["Si", 0.9774, 0.2889, 0.0004], ["Ge", 0.2469, 0.9855, 0.0069], ["Si", 0.0162, 0.6894, 0.9721], ["Ge", 0.2327, 0.5191, 0.9988], ["Si", 0.5044, 0.211, 0.9971], ["Ge", 0.7263, 0.0137, 0.0036], ["Si", 0.4756, 0.7832, 0.003], ["Ge", 0.7496, 0.4946, 0.0035], ["O", 0.7134, 0.8223, 0.4677], ["Y", 0.4616, 0.8503, 0.7814], ["Y", 0.4715, 0.233, 0.6065], ["Y", 0.5889, 0.5847, 0.6871], ["O", 0.3218, 0.7335, 0.8114], ["O", 0.9561, 0.0081, 0.9113], ["O", 0.6683, 0.8422, 0.7804], ["O", 0.7355, 0.6755, 0.7311], ["Si", 0.8056, 0.7638, 0.6974], ["Si", 0.3128, 0.3501, 0.5219], ["O", 0.9681, 0.4404, 0.4687], ["O", 0.6598, 0.988, 0.5135], ["O", 0.3034, 0.3368, 0.4717], ["O", 0.9917, 0.4808, 0.6982], ["O", 0.9955, 0.829, 0.9568], ["Si", 0.3002, 0.1071, 0.7483], ["O", 0.5756, 0.235, 0.662], ["O", 0.7879, 0.7691, 0.5661], ["O", 0.2737, 0.4646, 0.9499], ["O", 0.3347, 0.3372, 0.6399], ["O", 0.0122, 0.2719, 0.6526], ["O", 0.9775, 0.6074, 0.9336], ["O", 0.3506, 0.503, 0.7576], ["O", 0.1002, 0.6351, 0.8035], ["Y", 0.7432, 0.0392, 0.7791], ["O", 0.3913, 0.7042, 0.5835], ["Y", 0.3389, 0.681, 0.9236], ["O", 0.2633, 0.3949, 0.848], ["O", 0.3158, 0.8648, 0.9085], ["Si", 0.7169, 0.7041, 0.7824], ["O", 0.0574, 0.032, 0.8347], ["O", 0.3042, 0.1192, 0.8848], ["Si", 0.94, 0.3097, 0.7779], ["O", 0.5316, 0.372, 0.8304], ["Y", 0.1148, 0.8019, 0.6785], ["O", 0.2466, 0.9848, 0.5376], ["Si", 0.6127, 0.006, 0.8585], ["O", 0.8591, 0.2088, 0.8002], ["O", 0.4937, 0.937, 0.4581], ["O", 0.4696, 0.6178, 0.8818], ["O", 0.9409, 0.9972, 0.7634], ["O", 0.1325, 0.7291, 0.5549], ["O", 0.0289, 0.4785, 0.8654], ["O", 0.9126, 0.6763, 0.5085], ["O", 0.097, 0.1251, 0.5857], ["O", 0.1265, 0.787, 0.8607], ["Si", 0.9429, 0.3521, 0.6877], ["Y", 0.9547, 0.6649, 0.8613], ["O", 0.9965, 0.8088, 0.6193], ["O", 0.8536, 0.6895, 0.7989], ["O", 0.225, 0.0552, 0.9576], ["Y", 0.9105, 0.1501, 0.8656], ["O", 0.5223, 0.7915, 0.5206], ["O", 0.8633, 0.3762, 0.9865], ["O", 0.8313, 0.0295, 0.5595], ["O", 0.4619, 0.7048, 0.7303], ["Si", 0.1764, 0.7547, 0.8147], ["O", 0.7323, 0.723, 0.6558], ["Si", 0.2276, 0.1041, 0.5629], ["O", 0.6399, 0.1842, 0.5633], ["O", 0.9734, 0.2052, 0.4788], ["O", 0.0882, 0.2575, 0.8774], ["O", 0.8006, 0.9094, 0.6952], ["Y", 0.4315, 0.0171, 0.9272], ["Y", 0.1876, 0.1658, 0.6494], ["O", 0.2391, 0.7271, 0.4792], ["Y", 0.1574, 0.9713, 0.8936], ["Y", 0.3977, 0.3452, 0.7115], ["Si", 0.8853, 0.8939, 0.9303], ["Si", 0.116, 0.3725, 0.8476], ["Si", 0.5901, 0.8788, 0.4896], ["O", 0.6251, 0.6279, 0.4329], ["O", 0.5794, 0.8846, 0.8831], ["O", 0.6275, 0.1216, 0.4357], ["Si", 0.6741, 0.2783, 0.6958], ["O", 0.8345, 0.796, 0.8979], ["O", 0.5428, 0.5584, 0.6236], ["O", 0.7203, 0.5416, 0.9526], ["O", 0.162, 0.6626, 0.9786], ["O", 0.7712, 0.932, 0.9589], ["O", 0.3223, 0.105, 0.6023], ["Si", 0.8422, 0.6382, 0.5505], ["O", 0.1619, 0.1197, 0.4447], ["O", 0.535, 0.4513, 0.4729], ["O", 0.4465, 0.351, 0.5459], ["O", 0.4199, 0.2266, 0.9572], ["O", 0.9844, 0.9723, 0.4734], ["O", 0.7213, 0.555, 0.5484], ["Si", 0.0611, 0.695, 0.5969], ["Y", 0.9176, 0.1967, 0.5908], ["Y", 0.9825, 0.5923, 0.7536], ["O", 0.367, 0.9793, 0.7476], ["O", 0.2952, 0.173, 0.7034], ["O", 0.216, 0.6851, 0.7202], ["Y", 0.9258, 0.075, 0.6989], ["O", 0.7983, 0.34, 0.6758], ["O", 0.3819, 0.5419, 0.6836], ["Y", 0.1071, 0.592, 0.507], ["O", 0.5527, 0.1173, 0.8836], ["O", 0.5978, 0.3952, 0.7152], ["O", 0.718, 0.1698, 0.7258], ["O", 0.5435, 0.0236, 0.813], ["Y", 0.8642, 0.8805, 0.5099], ["O", 0.1075, 0.5964, 0.438], ["O", 0.9637, 0.2651, 0.7296], ["O", 0.9557, 0.5963, 0.5807], ["O", 0.7534, 0.0292, 0.8462], ["O", 0.0471, 0.2679, 0.9582], ["O", 0.7789, 0.5619, 0.873], ["O", 0.3733, 0.2131, 0.7726], ["O", 0.1586, 0.6465, 0.63], ["O", 0.7609, 0.3126, 0.4681], ["Y", 0.811, 0.9019, 0.6218], ["Y", 0.6387, 0.3818, 0.5219], ["Y", 0.3371, 0.5393, 0.6165], ["O", 0.8519, 0.0846, 0.6379], ["Y", 0.7215, 0.425, 0.8298], ["O", 0.6026, 0.1055, 0.9822], ["Si", 0.3426, 0.6171, 0.7259], ["O", 0.5113, 0.7261, 0.9585], ["O", 0.0957, 0.0013, 0.6768], ["O", 0.2494, 0.2271, 0.5377], ["Y", 0.586, 0.7064, 0.5823], ["Y", 0.8778, 0.4397, 0.9188], ["O", 0.3832, 0.894, 0.9902], ["O", 0.1341, 0.8634, 0.7834], ["O", 0.9473, 0.7327, 0.705], ["O", 0.1612, 0.0908, 0.7642], ["Si", 0.0707, 0.9964, 0.7875], ["Si", 0.8962, 0.3217, 0.4892], ["O", 0.6308, 0.9497, 0.593], ["Y", 0.2297, 0.2622, 0.9312], ["Y", 0.6505, 0.6891, 0.9065], ["Si", 0.6812, 0.0444, 0.5594], ["O", 0.8659, 0.436, 0.7773], ["O", 0.2395, 0.4693, 0.5376], ["O", 0.0689, 0.3373, 0.8002], ["O", 0.6204, 0.6107, 0.801], ["Y", 0.3147, 0.8084, 0.5339], ["O", 0.8055, 0.3113, 0.8766], ["Y", 0.4149, 0.5277, 0.8248], ["Y", 0.4257, 0.2089, 0.8385], ["O", 0.8668, 0.3331, 0.5371]]}, "definitions": "The barrier for holes is the channel's valence edge less the insulator's, and that for electrons is the insulator's conduction edge less the channel's. By our own rule, the glass's valence edge passes over one filled level for every 20 anions, which in oxides usually puts it 0.2 to 0.7 eV under the highest, and with nitrogen can put it further. Its conduction edge passes over up to as many empty levels that are spread over fewer than ten atoms.", "run_times": ["r²SCAN and HSE06 on the channel's crystal in our DFT code (8 atoms): 40 s on 16 vCPUs (AMD EPYC).", "melt, quench and vibrations of the glass with PET-MAD, 6 runs (108 atoms): 786 to 2,354 s each on 4 vCPUs (AMD EPYC, Intel Xeon).", "r²SCAN relaxation of the glass in our DFT code, 6 runs (108 atoms): 112 to 362 s each on 16 vCPUs (AMD EPYC, Intel Xeon).", "levels of the glass in our DFT code, once with HSE06 and twice with dielectric-dependent PBE0, 6 runs (108 atoms): 221 to 355 s each on 16 vCPUs (AMD EPYC, Intel Xeon).", "melt and quench of the insulator on the channel with PET-MAD, 10 runs (231 atoms): 892 to 1,309 s each on 16 vCPUs (AMD EPYC).", "r²SCAN relaxation of the stack in our DFT code, 10 runs (231 atoms): 173 to 556 s each on 16 vCPUs (AMD EPYC, Intel Xeon)."]}